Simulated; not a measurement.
{"formula": "YPtGe", "space_group": "Pnma", "property": "surface energy and work function", "of": {"face": "(1 0 0)", "termination": "half a plane of Y, with Ge at 1.34 Å beneath it as cut"}, "method": {"name": "r²SCAN on a slab", "program": "dft", "known_error": "In our r²SCAN tests, work functions were 0.2 eV too low on average and up to 0.7 (37 faces of 16 crystals), and five elements' mean surface energies within 21% of measurement; compounds' are untested."}, "notes": ["The surface stress is rough: in our test on one face of a metal, it went from 0.8 to 1.9 N/m with the mesh and the thickness.", "The cut leaves half of one plane on each side, and a face that ends in a whole plane can have very different values.", "The cut breaks 18.2 Y–Ge (3.01 to 3.20 Å), 18.2 Y–Pt (3.01 to 3.22 Å), 6.1 Pt–Ge (2.77 Å) and 6.1 Y–Y (3.59 Å) bonds per nm², for the two new faces together.", "The slab is bare and stoichiometric. A learned potential (PET-OMat) chose its cut and starting positions, from which r²SCAN relaxed it. A reconstruction may have been missed, and no other thickness was tried.", "The values leave out spin–orbit coupling."], "structure": {"cell": {"a": 7.041, "b": 4.354, "c": 7.584}, "sites": [["Y", "4c", 0.0029, 0.25, 0.2045], ["Pt", "4c", 0.2961, 0.25, 0.9164], ["Ge", "4c", 0.1898, 0.25, 0.5889]], "relaxed_in": "r²SCAN", "starting_structure": "a calculated one from the Materials Project", "slab": {"atoms": 48, "thickness_A": 14.1, "surface_cell": {"a": 4.35, "b": 15.17, "gamma": 90.0}}}, "values": {"surface_energy_J_per_m2": 1.54, "work_function_eV": 3.52, "tensile_surface_stress_averaged_over_directions_N_per_m": 1.2, "outer_atoms_move_out_from_slab_middle_A": {"Y": -0.21}}, "ground_state": {"method": "r²SCAN", "program": "dft", "energy_above_hull_meV_per_atom": 0, "magnetic_order": "none"}, "notes_on_the_results": {"notes": ["Another cut of this face gives 1.6 J/m², as the mean of its two sides.", "Another cut of this face gives 1.53 J/m²."]}, "run_times": {"this_property": ["The learned potential PET-OMat, first guess at the structure, which DFT may not use (12 atoms): 9 s on 4 vCPUs (AMD EPYC).", "The learned potential PET-OMat, screening and relaxations of candidate slabs, 3 runs (at most 112 atoms): from 41 s (1 face) to 4.7 min (14 faces) on 16 vCPUs (AMD EPYC), summing to 6.1 min.", "r²SCAN relaxation in a fixed cell, 5 runs (cell with vacuum): from 34 s (24 atoms, 36 k-points, 6 steps) to 71 s (48 atoms, 27 k-points, 5 steps) on 16 vCPUs (AMD EPYC), summing to 4.0 min.", "r²SCAN single point, 9 runs: from 18 s (12 atoms, 936 k-points) to 92 s (48 atoms, 52 k-points, cell with vacuum) on 16 vCPUs (AMD EPYC), summing to 6.2 min.", "Together these used 4.4 vCPU-hours.", "These runs were for 5 cuts of its faces together."]}}